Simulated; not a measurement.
{"formula": "NiP4O11", "space_group": "P2_1/c", "property": "a calculation that gave no result", "of": {"calculation": "magnetocrystalline anisotropy", "settings": {"functional": "r2SCAN", "self-consistent": false}}, "method": {"name": "magnetocrystalline anisotropy, for the crystal as relaxed in r²SCAN+U (U = 2.4 eV on Ni)", "program": "dft"}, "notes": ["The remaining notes are on the crystal's structure and ground state.", "In our tests on oxides of divalent Mn or Ni, the gap in r²SCAN with a U was mostly too narrow, by up to 1.8 eV.", "r²SCAN+U can choose the wrong magnetic order, or give one to a crystal that really has none."], "caution": "The crystal's structure or ground state is in some doubt; see the notes after the results.", "structure": {"cell": {"a": 9.407, "b": 8.044, "c": 13.187, "beta": 123.54}, "sites": [["Ni", "4e", 0.2473, 0.0147, 0.2806], ["P", "4e", 0.1367, 0.1131, 0.8251], ["P", "4e", 0.3153, 0.6123, 0.2552], ["P", "4e", 0.3307, 0.6256, 0.0428], ["P", "4e", 0.3307, 0.5003, 0.5729], ["O", "4e", 0.0113, 0.5799, 0.6675], ["O", "4e", 0.1504, 0.242, 0.264], ["O", "4e", 0.1702, 0.5533, 0.2693], ["O", "4e", 0.2274, 0.5412, 0.9244], ["O", "4e", 0.2465, 0.071, 0.1281], ["O", "4e", 0.2515, 0.568, 0.1209], ["O", "4e", 0.2751, 0.6793, 0.5205], ["O", "4e", 0.3075, 0.1045, 0.9643], ["O", "4e", 0.3655, 0.7135, 0.7897], ["O", "4e", 0.4675, 0.0134, 0.8374], ["O", "4e", 0.4822, 0.118, 0.3797]], "relaxed_in": "r²SCAN+U (U = 2.4 eV on Ni)", "starting_structure": "a measured one from the Crystallography Open Database"}, "ground_state": {"method": "r²SCAN+U", "program": "dft", "energy_above_hull_meV_per_atom": 0, "magnetic_order": "ferromagnetic", "kind_of_order_is_decided_in_this_method": false}, "notes_on_the_results": {"notes": ["The anisotropy is not settled, since the spins' response to spin–orbit coupling comes out unstable. An unstable response may be the method's fault, or the calculated collinear order may be no minimum.", "The remaining notes are on the crystal's structure and ground state.", "The magnetic order is undecided, since the lowest states are too close to rank with confidence."]}, "run_times": {"this_calculation": ["r²SCAN single point with force-theorem magnetic anisotropy, stopped by an error, 3 runs (64 atoms, 12 k-points, spin-polarised): 2.6 to 3.8 min each on 16 vCPUs (AMD EPYC), summing to 9.1 min."]}}